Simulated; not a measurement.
{"formula": "SnO2", "space_group": "P4_2/mnm", "property": "point defect", "of": {"defect": "Pd on Sn's site"}, "method": {"name": "DD-RSH-CAM supercell at one k-point, with the atoms relaxed from where r²SCAN left them after a search in PBEsol, and corrected for its size, with r²SCAN's changes of energy in a larger supercell of 144 atoms", "program": "VASP 6.6.1, with our DFT code for the band gap and the permittivities, and pydefect 0.10.1 for the correction", "known_error": "Only four levels of V to Ni in semiconductors were checked, which were 0.5 eV from measured ones on average and up to 1.2; those tests had no larger supercell, no relaxation in the hybrid and no 4d or 5d guest. This method failed a later check on impurities of many sorts, though it would have passed without the cases in Ge. It missed 6 of 24 measured levels, and we allowed at most a fifth. With each missed one put at a band edge, it was off by 19% of the gap on average, and a guess of mid-gap by 28%. That leaves out 82 more, which it hadn't settled or hadn't been run for. Of the 17 in hosts other than Ge it missed 3, and was off by 14%, against that guess's 25%."}, "notes": ["Charges from +2 to −4 were calculated, in a supercell of 72 atoms whose images lie 9.5 Å apart. There, at one mean-value k-point, away from Γ, VASP relaxed 29 defect structures with PBEsol, and then, with r²SCAN, the best at each charge that the defect held. A relaxation stops, often at its first step in the second functional, once it is predicted to gain under 4 meV more in the first or 8 meV in the second, and that gain is counted. One that runs out of steps may have up to 50 meV left. The size correction (after Kumagai and Oba) uses a static permittivity of 9.6 to 11.9 by axis.", "Where Pd has a partly filled d or f shell, its levels are less sure, since its starting structures and spins come from semilocal functionals, and a hybrid too can misplace such a shell.", "Each charge's spin was chosen at a k-point that splits degenerate levels, and in PBEsol unless another came close there, so a higher one may be the true one. Only the nearest neighbours are listed, so longer bonds may be left out.", "The remaining notes are on the crystal's structure and ground state.", "The gap of an oxide of Zn, Cd, In or tetravalent Sn in r²SCAN is often half the real one."], "caution": "Some of these results are doubtful; see the notes after them.", "values": {"host_band_gap_eV": 4.15, "stable_charges": [2, 1, 0, -1, -2], "transition_levels": [{"charges": "+2/+1", "above_valence_band_eV": 1.08, "below_conduction_band_eV": 3.06}, {"charges": "+1/0", "above_valence_band_eV": 1.49, "below_conduction_band_eV": 2.65}, {"charges": "0/-1", "above_valence_band_eV": 3.42, "below_conduction_band_eV": 0.73}, {"charges": "-1/-2", "above_valence_band_eV": 3.75, "below_conduction_band_eV": 0.4}], "capture_of_a_carrier": {"charge_before": 1, "captures": "electron", "zero_phonon_line_eV": 2.65, "relaxation_energy_eV": 1.11, "mean_phonon_energy_meV": 51, "huang_rhys_factor": 21.6, "classical_barrier_to_nonradiative_capture_eV": 0.54, "emission_peak_if_radiative_eV": 1.54, "emission_width_at_300_K_eV": 0.65}}, "structure": {"cell": {"a": 4.76, "c": 3.201}, "sites": [["Sn", "2a", 0, 0, 0], ["O", "4f", 0.3059, 0.3059, 0]], "relaxed_in": "r²SCAN", "starting_structure": "a measured one from the Crystallography Open Database"}, "ground_state": {"method": "r²SCAN", "program": "our DFT code", "energy_above_hull_meV_per_atom": 0, "magnetic_order": "none"}, "notes_on_the_results": {"notes": ["VASP then relaxed the perfect cell and six of the defect's structures in DD-RSH-CAM, on the same lattice. The perfect cell's atoms moved by up to 0.01 Å, which gained 0.01 eV, and the defect's structures were given the same moves beforehand. The valence-band top is the perfect cell's highest level, moved by r²SCAN's step from its k-point to the true top. The gap of 4.15 eV is DD-RSH-CAM's by our DFT code on r²SCAN's structure, plus the 0.01 eV by which relaxing widened it at the cell's k-point. These values leave out spin–orbit coupling, which hardly changes the ground state's gap. DD-RSH-CAM's share of exact exchange falls from 100% at short range to 24% at long range, which is the inverse of the crystal's electronic permittivity, and is half way between at 0.3 Å.", "With r²SCAN, VASP also relaxed the states that are stable or nearly so in a larger supercell, of 144 atoms whose images lie 13.5 Å apart, and corrected them likewise. That changed their energies by 0.00 eV at +1, +0.01 eV at 0 and +0.06 eV at −1. DD-RSH-CAM wasn't run in that cell, and its energies at those charges are given the same changes.", "As the Fermi level rises through the gap, the defect's charge goes from +2 to +1, then 0, then −1, then −2. (+2/+1) lies 1.08 eV above the valence-band top and 3.06 eV below the conduction-band bottom. (+1/0) lies 1.49 eV above the valence-band top and 2.65 eV below the conduction-band bottom. (0/−1) lies 3.42 eV above the valence-band top and 0.73 eV below the conduction-band bottom. (−1/−2) lies 3.75 eV above the valence-band top and 0.40 eV below the conduction-band bottom.", "Counting from the valence-band top, the study from r²SCAN's energies, in HSE06's gap of 2.8 eV, has (+1/0) at 0.74 eV. That puts (+1/0) 2.10 eV below HSE06's conduction-band bottom.", "At a charge of −2, with two unpaired electrons and 77% of the atoms' spin on one Pd, it has 6 O at 2.17 to 2.21 Å, where Sn had 6 O at 2.06 Å. At a charge of −1, with one unpaired electron and 69% of the atoms' spin on one Pd, it has 6 O at 2.03 to 2.19 Å, where Sn had 6 O at 2.06 Å. At a charge of 0, it has 6 O at 2.00 Å, where Sn had 6 O at 2.06 Å. At a charge of +1, with one unpaired electron and 88% of the atoms' spin on one O, it has 6 O at 1.94 to 2.00 Å, where Sn had 6 O at 2.06 Å. At a charge of +2, with two unpaired electrons and 88% of the atoms' spin on two O, it has 6 O at 1.93 to 2.02 Å, where Sn had 6 O at 2.06 Å.", "The defect's own relaxation in DD-RSH-CAM gained 1.23 eV at +2, 0.54 eV at +1, 0.01 eV at 0, 0.02 eV at −1 and 0.03 eV at −2.", "At a charge of +1 the defect can capture an electron from the conduction-band bottom, which frees 2.65 eV. The atoms then move, by 2.7 amu^½ Å in mass-weighted distance, and give 1.11 eV to phonons, so the emission peaks at 1.54 eV. Of that relaxation, 0.32 eV is the correction for the cell's size, mostly for the ions' polarisation beyond it. The motion and its forces are only those within the cell. By the forces that set off that motion, the phonons' mean energy is 51 meV, and so the Huang–Rhys factor is 22. That makes the band 0.56 eV wide at half its height in the cold, and 0.65 eV at 300 K. The two states' parabolas cross 0.54 eV up, which is the classical barrier to capture without light. Any error in DD-RSH-CAM's gap passes into these energies. Stiff modes rule the phonons' mean energy, so the Huang–Rhys factor is a lower bound. This isn't the light of a transition within Pd's own d or f shells, which wasn't calculated. This hybrid's light wasn't checked against measurement.", "In the study in r²SCAN, the last hole at a charge of +2 is bound hardly more deeply, if at all, than one that traps itself in the perfect crystal, which gains 0.19 eV with its self-interaction avoided. So it may belong or pass to the host, and that charge may not be stable. In our tests on nine oxides of Zn, Cd or main-group metals, DD-RSH-CAM's gap was always wider than the measured one, by 0.7 eV on average. So this gap may be too wide, and levels may lie nearer one edge or both than is given.", "The functionals r²SCAN, HSE06 and DD-RSH-CAM agree that this defect can turn positive (a donor level), but not on whether it can also turn negative (an acceptor level): in r²SCAN it is stable at a charge of +1 and 0; in HSE06 at +1, 0 and −1; in DD-RSH-CAM at +2, +1, 0, −1 and −2. A level counts here however deep it is, and needn't dope the crystal. In HSE06 a state at a disputed charge isn't counted, so that difference may not be real. Further charges may be stable in r²SCAN and HSE06. Of the levels that can be compared, (+1/0) differs most: r²SCAN, HSE06 and DD-RSH-CAM put it 26%, 7% and 36% of the way up their gaps, and differ by 29% of the gap. These results aren't independent: each hybrid starts from r²SCAN's structures and spins and tries no other charge, and r²SCAN takes HSE06's band edges.", "Across a series of dopants on Sn's site in this crystal, r²SCAN, HSE06 and DD-RSH-CAM only partly agree on the trend of the levels that all three give as values. Among 12 dopants, 15 pairs of those levels have the same charges and lie at least 5% of the gap apart in some functional, and all three put 10 of these pairs in the same order. That leaves out any level that one of them doesn't settle, on which they may agree less. On whether a dopant can turn positive, negative, both or neither anywhere in the gap, they agree for 8 of the 12 whose stable charges all three give."]}, "run_times": {"this_property": ["Our DFT code, r²SCAN DFPT permittivity and Born charges with their ground state (6 atoms, 192 k-points, further k-points of its own for the field's response): 23 s on 4 vCPUs (Intel Xeon 6975P-C).", "Our DFT code, RPA@r²SCAN dielectric matrix at one q-point with its ground state (6 atoms, 8 k-points, 651 empty bands, 150 eV screening cutoff): 4 s on 4 vCPUs (AMD EPYC).", "Our DFT code, DD-RSH-CAM single point (6 atoms, 175 k-points): 8 s on 16 vCPUs (AMD EPYC).", "Our DFT code, r²SCAN single point (6 atoms, 175 k-points): 2 s on 4 vCPUs (AMD EPYC).", "Our DFT code, HSE06 single point (6 atoms, 175 k-points): 9 s on 16 vCPUs (AMD EPYC).", "Our DFT code, r²SCAN single point with band energies (6 atoms, 250 k-points, bands at 4 k-points): 5 s on 4 vCPUs (AMD EPYC).", "Our DFT code, r²SCAN DFPT Γ-point phonons, permittivity and Born charges with their ground state (6 atoms, 192 k-points, further k-points of its own for the field's response): 4 s on one H100 GPU.", "pydefect, finite-size charge corrections, 36 runs: 2 to 4 s each on 4 vCPUs, summing to 94 s.", "Its runs, timed or not, include those on the perfect crystal, and the semilocal search for the defect's structures."]}}